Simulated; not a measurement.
{"formula": "ZrTiCu4", "space_group": "P4/mmm", "property": "relaxed structure and formation energy", "method": {"name": "r²SCAN", "program": "dft", "known_error": "On alloys and other crystals with few anions or none in our tests, it missed measured formation enthalpies by 0.05 eV per atom and volumes by 1.5% on average. Its competing phases and elements may have used any of our builds. Put on one zero, their energies agreed within 0.13 meV per atom in nine of ten, but about one magnetic run in fifty ended in another state."}, "notes": ["A learned potential took the relaxation's first steps, and DFT finished it. No distortion of lower symmetry was looked for, except any that an order of spins or orbitals brings, so the crystal may be unstable against one.", "The hull is built from a list of measured and predicted phases of these elements, in the same method. Most of those were relaxed by a learned potential and then loosely by DFT, which in a few left the potential's cell as it was.", "In our tests the cohesive energies of 22 transition metals missed by 0.4 eV per atom on average, and a compound carries its elements' errors in proportion.", "The states at the Fermi level are averaged over about 0.1 eV.", "A label such as Cu1 counts that element's sites, in the structure's order.", "The formation energy is relative to ω-Zr (lower in r²SCAN than its usual form), ω-Ti (lower in r²SCAN than its usual form) and fcc Cu.", "Our list of phases has no other structure of this formula, so none was compared.", "r²SCAN can give a metal moments that are too large, or that the real one lacks, and can choose the wrong order."], "caution": "Some of these results are doubtful; see the notes after them.", "values": {"formation_energy_eV_per_atom": -0.104, "energy_above_hull_meV_per_atom": 63, "cohesive_energy_eV_per_atom": 4.43, "band_gap_eV": 0.0, "states_at_fermi_level_per_eV_per_atom": 0.37, "unenhanced_sommerfeld_coefficient_mJ_per_K2_per_mol_of_atoms": 0.87, "density_g_per_cm3": 7.66, "volume_Å3_per_atom": 14.22, "magnetic_order": "ferromagnetic", "kind_of_order_is_decided_in_this_method": false, "net_moment_μB_per_formula_unit": 0.27, "dimensions_of_bonding": 3, "is_polar": false, "nearest_neighbours_Å": {"Cu–Cu": 2.55, "Ti–Cu": 2.57, "Zr–Cu": 2.78}, "neighbours": {"Zr": "10 Cu (8 at 2.78 and 2 at 2.81 Å) and 4 Zr at 3.19 Å", "Ti": "10 Cu (2 at 2.57 and 8 at 2.64 Å) and 4 Ti at 3.19 Å", "Cu1": "5 Cu (4 at 2.55 and 1 at 2.74 Å), 4 Ti at 2.64 Å and 1 Zr at 2.81 Å", "Cu2": "9 Cu (4 at 2.55, 4 at 3.19 and 1 at 3.23 Å), 1 Ti at 2.57 Å and 4 Zr at 2.78 Å"}, "lowest_mixture_of_other_formulas": [{"formula": "Zr3Cu8", "space_group": "Pnma", "share_of_atoms": 0.402, "formation_energy_eV_per_atom": -0.181, "structure_is_from": "the Materials Project"}, {"formula": "TiCu", "space_group": "P4/nmm", "share_of_atoms": 0.333, "formation_energy_eV_per_atom": -0.143, "structure_is_from": "the Materials Project"}, {"formula": "Zr14Cu51", "space_group": "P-6", "share_of_atoms": 0.264, "formation_energy_eV_per_atom": -0.176, "structure_is_from": "the Materials Project"}], "energy_above_that_mixture_meV_per_atom": 63}, "structure": {"cell": {"a": 3.193, "c": 8.366}, "sites": [["Zr", "1a", 0, 0, 0], ["Ti", "1d", 0.5, 0.5, 0.5], ["Cu", "2g", 0, 0, 0.3359], ["Cu", "2h", 0.5, 0.5, 0.1933]], "relaxed_in": "r²SCAN", "before_relaxation": {"source": "a calculated one from the Alexandria database", "space_group": "P4/mmm", "cell": {"a": 3.229, "c": 8.407}, "sites": [["Zr", "1a", 0, 0, 0], ["Ti", "1d", 0.5, 0.5, 0.5], ["Cu", "2g", 0, 0, 0.3366], ["Cu", "2h", 0.5, 0.5, 0.1922]]}}, "notes_on_the_results": {"notes": ["The magnetic order is undecided, since the lowest states are too close to rank with confidence."]}, "run_times": {"relaxation_and_ground_state": ["The learned potential PET-MAD, first guess at the structure, which DFT may not use (6 atoms): 10 s on 4 vCPUs (AMD EPYC).", "r²SCAN single point, 9 runs: from 7 s (6 atoms, 486 k-points, light settings) to 39 s (12 atoms, 288 k-points, spin-polarised, light settings) on 4 vCPUs (AMD EPYC), summing to 2.8 min.", "r²SCAN single point, 5 runs (spin-polarised): from 19 s (12 atoms, 288 k-points, light settings) to 71 s (24 atoms, 288 k-points) on 16 vCPUs, summing to 3.3 min.", "r²SCAN relaxation, 3 runs (spin-polarised): from 10 s (6 atoms, 432 k-points, 5 steps) to 2.0 min (24 atoms, 288 k-points, 5 steps) on 16 vCPUs (AMD EPYC), summing to 3.5 min.", "r²SCAN single point, 2 runs (spin-polarised, light settings): 29 s (12 atoms, 288 k-points) and 67 s (24 atoms, 144 k-points) on 16 vCPUs (AMD EPYC).", "r²SCAN single point with band energies (6 atoms, 1,152 k-points, bands at 247 k-points, spin-polarised): 18 s on 16 vCPUs (AMD EPYC).", "Together these used 2.5 vCPU-hours."]}}